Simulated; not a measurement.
{"formula": "Cr2AlC", "space_group": "P6_3/mmc", "property": "sound speeds, the Debye temperature, and rough estimates of the thermal conductivity", "method": {"name": "Christoffel's equation for sound, starting from the crystal as relaxed in LDA", "program": "dft", "run_in": "LDA", "by_quantity": ["Debye temperature, longitudinal speed of sound, transverse speed of sound: LDA, from the elastic constants"], "in_general": "The elastic constants, from strained cells in the ground state's own method, give the speeds and the Debye temperature. Cahill's model gives the conductivity of a glass, and Slack's formula a rough one for the crystal, with no scattering calculated and the anharmonicity guessed from Poisson's ratio. In our test on 51 measured crystals, with r²SCAN's elastic constants, Slack's was typically off by a factor of 2.6, either way. The ground state's own program gives the stresses. Our own scripts fit the elastic constants to them, and apply the published formulas."}, "values": {"longitudinal_sound_speed_of_a_polycrystal_in_km/s": 8.59, "shear_sound_speed_of_a_polycrystal_in_km/s": 5.19, "Debye_mean_of_the_sound_speeds_in_km/s": 5.73, "highest_sound_speed_in_any_direction_in_km/s": 8.65, "lowest_sound_speed_in_any_direction_in_km/s": 4.97, "acoustic_impedance_of_a_polycrystal_in_MRayl": 48.5, "Debye_temperature_from_the_elastic_constants_in_K": 779, "least_lattice_thermal_conductivity_at_300_K_by_Cahill's_model_in_W/(m_K)": 1.55, "lattice_thermal_conductivity_at_300_K_by_Slack's_formula_in_W/(m_K)": null}, "structure": {"cell": {"a": 2.79, "c": 12.477}, "sites": [["Cr", "4f", "1/3", "2/3", 0.5848], ["Al", "2c", "1/3", "2/3", 0.25], ["C", "2a", 0, 0, 0]], "relaxed_in": "LDA", "starting_structure": "a calculated one from the Materials Project"}, "notes_on_the_results": {"notes": ["Sound, from the elastic constants by the DFT code's LDA: in a polycrystal 8.59 km/s lengthwise and 5.19 in shear, from a bulk modulus of 214 GPa, a shear modulus of 152 GPa and a density of 5.65 g/cm³. Its acoustic impedance is 48.5 MRayl.", "The three waves' speeds in km/s are 8.55, 5.30 and 5.24 along a; 8.42, 5.24 and 5.24 along c. Over all directions they range from 4.97 to 8.65.", "Debye temperature: 779 K, from a mean speed of 5.73 km/s, which is over the single crystal's directions and weights the slowest waves most.", "Cahill's model gives 1.55 W/(m K) at 300 K for the conductivity that its lattice would have as a glass, which is roughly the least that it could have.", "In LDA it is a metal, whose electrons carry and scatter heat, so Slack's estimate is left out."]}, "run_times": {"this_calculation": ["LDA relaxation in a fixed cell for the elastic constants, 4 runs (8 atoms, 3,456 k-points): from 6 s (3 steps) to 59 s (4 steps) on 16 vCPUs, summing to 1.8 min."]}}